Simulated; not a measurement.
{"formula": "La4MnSn8", "space_group": "Pmm2", "property": "Mössbauer parameters", "of": {"nucleus": "119Sn"}, "method": {"name": "r²SCAN", "program": "dft", "known_error": "In our tests its isomer shifts missed 27 measured ones by 0.12 mm/s on average, and its splittings were typically a quarter off, and too large for tin(II)."}, "notes": ["The parameters are for atoms at rest. Velocities are for the γ ray of 23.87 keV. The splitting has the sign of eQVzz, for the excited level's tabulated quadrupole moment Q of −132 mb (Stone, IAEA, INDC(NDS)-0833, 2021). A site's number counts its element's sites in the structure's order.", "The hyperfine field rests on the calculated magnetic order, leaves out its orbital and dipolar parts, and isn't given as a value. At Sb in Pd₂MnSb it was 15% too large (Phys. Rev. C 13, OSTI 7362589).", "The isomer shift is against CaSnO₃ or SnO₂, from the density at the nucleus by a straight line that is fitted to the measured shifts of 27 sites. How well it ranks similar crystals hasn't been tested.", "Spin–orbit coupling is left out, which can move the gradients at and beside Sn. In our tests it moved some heavy elements' by next to nothing, and Bi's in Bi₂Se₃ by over half.", "The gradients are those of the magnetic state, whose order, uneven filling of the orbitals or slight distortion can give a site a gradient or an asymmetry that the structure's symmetry forbids.", "Where the asymmetry is near 1, the signs and Vzz's axis say little.", "The remaining notes are on the crystal's structure and ground state.", "r²SCAN can give a metal moments that are too large, or that the real one lacks, and can choose the wrong order."], "structure": {"cell": {"a": 4.48, "b": 4.622, "c": 18.133}, "sites": [["La", "1a", 0, 0, 0], ["La", "1b", 0, 0.5, 0.4912], ["La", "1c", 0.5, 0, 0.2055], ["La", "1d", 0.5, 0.5, 0.7037], ["Mn", "1a", 0, 0, 0.7815], ["Sn", "1a", 0, 0, 0.3514], ["Sn", "1a", 0, 0, 0.6359], ["Sn", "1b", 0, 0.5, 0.1583], ["Sn", "1b", 0, 0.5, 0.8607], ["Sn", "1c", 0.5, 0, 0.5327], ["Sn", "1c", 0.5, 0, 0.864], ["Sn", "1d", 0.5, 0.5, 0.0534], ["Sn", "1d", 0.5, 0.5, 0.345]], "relaxed_in": "r²SCAN", "starting_structure": "a calculated one from the Alexandria database"}, "values": {"sites": {"Sn1": {"isomer_shift_mm_per_s": 2.26, "quadrupole_splitting_mm_per_s": 1.81, "Vzz_1e21_V_per_m2": -21.8, "asymmetry": 0.05, "Vzz_axis": "along c", "contact_hyperfine_field_T": null}, "Sn2": {"isomer_shift_mm_per_s": 1.83, "quadrupole_splitting_mm_per_s": 0.71, "Vzz_1e21_V_per_m2": -7.49, "asymmetry": 0.96, "Vzz_axis": "along b", "contact_hyperfine_field_T": null}, "Sn3": {"isomer_shift_mm_per_s": 2.21, "quadrupole_splitting_mm_per_s": 1.56, "Vzz_1e21_V_per_m2": -17.4, "asymmetry": 0.69, "Vzz_axis": "along b", "contact_hyperfine_field_T": null}, "Sn4": {"isomer_shift_mm_per_s": 2.1, "quadrupole_splitting_mm_per_s": 2.06, "Vzz_1e21_V_per_m2": -21.9, "asymmetry": 0.92, "Vzz_axis": "along c", "contact_hyperfine_field_T": null}, "Sn5": {"isomer_shift_mm_per_s": 2.3, "quadrupole_splitting_mm_per_s": 1.91, "Vzz_1e21_V_per_m2": -22.1, "asymmetry": 0.51, "Vzz_axis": "along b", "contact_hyperfine_field_T": null}, "Sn6": {"isomer_shift_mm_per_s": 2.1, "quadrupole_splitting_mm_per_s": -2.07, "Vzz_1e21_V_per_m2": 23.2, "asymmetry": 0.69, "Vzz_axis": "along b", "contact_hyperfine_field_T": null}, "Sn7": {"isomer_shift_mm_per_s": 2.14, "quadrupole_splitting_mm_per_s": 1.35, "Vzz_1e21_V_per_m2": -15.4, "asymmetry": 0.59, "Vzz_axis": "along b", "contact_hyperfine_field_T": null}, "Sn8": {"isomer_shift_mm_per_s": 2.25, "quadrupole_splitting_mm_per_s": 1.95, "Vzz_1e21_V_per_m2": -23.4, "asymmetry": 0.07, "Vzz_axis": "along c", "contact_hyperfine_field_T": null}}, "mean_isomer_shift_mm_per_s": 2.15}, "ground_state": {"method": "r²SCAN", "program": "dft", "energy_above_hull_meV_per_atom": 28, "magnetic_order": "antiferromagnetic"}, "notes_on_the_results": {"notes": ["At Sn1 the calculation gives a contact hyperfine field of size 1.0 T.", "At Sn2 the calculation gives a contact hyperfine field of size 2.7 T.", "At Sn3 the calculation gives a contact hyperfine field of zero.", "At Sn4 the calculation gives a contact hyperfine field of zero.", "At Sn5 the calculation gives a contact hyperfine field of size 2.1 T.", "At Sn6 the calculation gives a contact hyperfine field of size 12.5 T.", "At Sn7 the calculation gives a contact hyperfine field of zero.", "At Sn8 the calculation gives a contact hyperfine field of zero.", "By Löwdin's projections, Sn5's valence shell holds 1.45 s and 2.68 p electrons, of which the p orbital along the axis of Vzz holds 1.09 electrons, and the two across it 0.79 each on average; Sn6's valence shell holds 1.47 s and 2.89 p electrons, of which the p orbital along the axis of Vzz holds 0.78 electrons, and the two across it 1.06 each on average; Sn8's valence shell holds 1.49 s and 2.61 p electrons, of which the p orbital along the axis of Vzz holds 1.07 electrons, and the two across it 0.77 each on average. These counts move charge from anions to cations, so they compare only between sites with like neighbours, and to about 0.03 electron. In our tests such counts followed large changes of a gradient, but not always those of about 10%. In a few test crystals an s electron was worth about +3.6 mm/s of shift, and a p electron −0.4."]}, "run_times": {"this_property": ["r²SCAN single point with electric field gradients, 2 runs (26 atoms, spin-polarised): 85 s (80 k-points) and 2.2 min (128 k-points) on 16 vCPUs (AMD EPYC).", "r²SCAN single point (26 atoms, 128 k-points, spin-polarised): 2.9 min on 16 vCPUs (AMD EPYC).", "Together these used 1.7 vCPU-hours."]}}